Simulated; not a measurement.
{"formula": "Rb3TlF6", "space_group": "I4/mmm", "property": "phonon spectrum", "method": {"name": "harmonic phonons by finite displacements in r²SCAN", "program": "Our DFT code for the forces and phonopy 4.13 for the interpolation, with our own scripts for the force constants and sums", "known_error": "In our tests of r²SCAN, 11 of 136 crystals with a measured structure had an imaginary mode, and in 7 crystals whose lowest mode was at 20i to 73i cm⁻¹, VASP's lay within 9 cm⁻¹ of it."}, "notes": ["The force constants are from frozen waves at 10 distinct wavevectors, on a superlattice that is at least 19 Å across.", "The LO–TO splitting is from Born charges and ε∞ found by perturbation theory in our DFT code with r²SCAN.", "The zone's boundary is listed only where a wave doubles the cell.", "The dispersion's lines are in the reciprocal axes of the conventional cell, and run from Γ up to the wave that doubles the primitive cell. At ζ = 0 the longitudinal modes have their shift for that direction.", "A negative frequency is an imaginary one.", "Wavevectors q are in the reciprocal axes of the conventional cell.", "The vibrations are calculated without spin–orbit coupling, which can shift them with such heavy atoms.", "The remaining notes are on the crystal's structure and ground state.", "A real form can lie above another if it is made at high pressure or temperature. DFT can also misrank two forms, as r²SCAN puts rutile above anatase, and hcp Co above bcc.", "The gap of a halide in r²SCAN is typically 25 to 35% too narrow, by our tests."], "caution": "Some of these results are doubtful; see the notes after them.", "values": {"has_imaginary_modes": true, "most_imaginary_frequency_cm-1": -118, "most_imaginary_at": "Γ", "highest_frequency_cm-1": 493, "optical_frequencies_at_gamma_cm-1": [-118, -61, -61, -59, -59, 25, 25, 85, 85, 100, 102, 102, 115, 119, 132, 139, 139, 184, 184, 191, 204, 339, 342, 412, 420, 420, 493], "frequencies_at_zone_boundary_cm-1": {"q = (0, 0, 1)": [-117, -62, -62, -54, -54, -8, -8, 46, 46, 54, 64, 69, 69, 81, 81, 116, 126, 130, 160, 160, 181, 181, 184, 251, 344, 366, 420, 420, 429, 492], "q = (1/2, 0, 1/2)": [-106, -61, -56, -41, -31, 14, 27, 35, 57, 59, 67, 70, 83, 89, 103, 108, 120, 140, 142, 153, 172, 183, 216, 225, 312, 365, 383, 420, 483, 486], "q = (1/2, 1/2, 0)": [-88, -58, -58, -17, 19, 28, 33, 38, 47, 50, 64, 66, 69, 76, 94, 99, 137, 153, 156, 161, 167, 194, 197, 224, 317, 333, 343, 465, 476, 489]}, "dispersion_cm-1": {"(ζ, 0, 0)": {"ζ = 0": [-118, -61, -61, -59, -43, 0, 0, 0, 25, 82, 85, 89, 100, 102, 102, 115, 119, 132, 139, 170, 184, 184, 191, 204, 339, 342, 412, 420, 456, 493], "ζ = 1/2": [-106, -58, -56, -48, -28, 5, 19, 31, 50, 55, 66, 68, 74, 91, 93, 120, 133, 133, 147, 170, 170, 183, 199, 228, 333, 343, 383, 420, 482, 488], "ζ = 1": [-117, -62, -62, -54, -54, -8, -8, 46, 46, 54, 64, 69, 69, 81, 81, 116, 126, 130, 160, 160, 181, 181, 184, 251, 344, 366, 420, 420, 429, 492]}, "(ζ, ζ, 0)": {"ζ = 0": [-118, -61, -61, -59, -43, 0, 0, 0, 25, 82, 85, 89, 100, 102, 102, 115, 119, 132, 139, 170, 184, 184, 191, 204, 339, 342, 412, 420, 456, 493], "ζ = 1/4": [-108, -57, -50, -48, -32, 5, 28, 29, 36, 60, 72, 84, 84, 89, 101, 106, 135, 140, 147, 168, 170, 188, 202, 213, 337, 343, 353, 460, 461, 492], "ζ = 1/2": [-88, -58, -58, -17, 19, 28, 33, 38, 47, 50, 64, 66, 69, 76, 94, 99, 137, 153, 156, 161, 167, 194, 197, 224, 317, 333, 343, 465, 476, 489]}, "(0, 0, ζ)": {"ζ = 0": [-118, -61, -61, -59, -59, 0, 0, 0, 25, 25, 85, 85, 100, 102, 102, 115, 119, 134, 139, 139, 184, 184, 191, 252, 339, 400, 412, 420, 420, 493], "ζ = 1/2": [-118, -66, -66, -51, -51, 16, 16, 29, 29, 73, 77, 77, 89, 91, 91, 109, 118, 122, 151, 151, 183, 183, 188, 249, 336, 390, 420, 420, 421, 493], "ζ = 1": [-117, -62, -62, -54, -54, -8, -8, 46, 46, 54, 64, 69, 69, 81, 81, 116, 126, 130, 160, 160, 181, 181, 184, 251, 344, 366, 420, 420, 429, 492]}}, "density_of_states": {"bin_width_cm-1": 25, "percent_of_modes": [3, 8, 12, 7, 7, 7, 8, 5, 4, 2, 0, 0, 2, 3, 3, 1, 1, 2, 2, 5], "percent_imaginary": 17.7}, "mean_frequency_cm-1": null, "zero_point_energy_meV_per_atom": null, "vibrational_entropy_J_per_K_mol_atoms": null, "isochoric_heat_capacity_J_per_K_mol_atoms": null}, "structure": {"cell": {"a": 6.819, "c": 9.742}, "sites": [["Rb", "2a", 0, 0, 0], ["Rb", "4d", 0, 0.5, 0.25], ["Tl", "2b", 0, 0, 0.5], ["F", "4e", 0, 0, 0.269], ["F", "8j", 0.1876, 0.5, 0]], "relaxed_in": "r²SCAN", "starting_structure": "a calculated one from the Materials Project"}, "ground_state": {"method": "r²SCAN", "program": "our DFT code", "energy_above_hull_meV_per_atom": 103, "magnetic_order": "none"}, "notes_on_the_results": {"notes": ["There are imaginary modes at 10 of the 10 wavevectors that were calculated. The lowest calculated mode is 118i cm⁻¹ at Γ. It has 100% of its kinetic energy on F, and moves the atoms mostly perpendicular to c. F moves furthest. So the crystal would distort at 0 K, unless zero-point motion prevents it. Heat can make such a structure stable, which harmonic phonons can't show.", "The optical frequencies at Γ are without the shift of the longitudinal modes, which takes none above the highest.", "The sums over the modes don't count as values, since they need every mode to be real. With every imaginary mode, which is 17.7% of all, taken as a real one of the same size, the sums over the zone give a mean frequency of 160 cm⁻¹, a zero-point energy of 29.7 meV per atom, and at 298 K an entropy of 42.0 and a heat capacity of 23.1 J/(K·mol of atoms). The lowest gap in the spectrum runs from 252 to 311 cm⁻¹.", "The remaining notes are on the crystal's structure and ground state.", "The crystal lies 103 meV per atom above another structure of this formula, one built by analogy with a form of Rb₃TlCl₆, in space group P2_1/c."]}, "run_times": {"this_property": ["Our DFT code, r²SCAN single point, 31 runs: from 9 s (10 atoms, 4×4×4 k-mesh) to 29 s (20 atoms, 32 k-points) on 4 vCPUs, summing to 12 min.", "Our DFT code, r²SCAN single point, 31 runs (40 atoms, 16 k-points): 14 to 20 s each on 16 vCPUs (AMD EPYC), summing to 8.7 min.", "Our DFT code, r²SCAN DFPT permittivity and Born charges with their ground state (10 atoms, 75 k-points, further k-points of its own for the field's response): 11 s on 16 vCPUs (AMD EPYC).", "phonopy, phonon spectrum and thermal properties from given force constants (10 atoms): 3 s on 4 vCPUs (AMD EPYC).", "phonopy, phonon density of states from given force constants (10 atoms): 3 s on 4 vCPUs (AMD EPYC).", "phonopy, phonon dispersion from given force constants (10 atoms): 2 s on 4 vCPUs (AMD EPYC).", "Together these used 3.2 vCPU-hours."]}}